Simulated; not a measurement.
{"formula": "Zr3Pd3Al2", "space_group": "P6_3/mcm", "property": "orbital make-up of the electronic states", "method": {"name": "r²SCAN, with Löwdin's projections of the states", "program": "our DFT code", "known_error": "In our tests on 61 crystals, our DFT code and VASP agreed within 0.05 eV on a centre and 1 point on a share nine times in ten, but another choice of orbitals often changes a share by 10 to 60% of itself, and typically moves a centre by 0.1 eV, or by 0.3 for an early metal's d and 0.7 for a metal's p."}, "notes": ["Our DFT code projects the states on free atoms' orbitals, made orthogonal by Löwdin's method, and our own script averages over energy, so counts and shares are approximate.", "A shell's centre is the mean energy of the middle 80% of its filled states, over all its element's atoms, and its marks are the means around their 10% and 90% points. Its count includes its share of the bonds, so a formally empty shell has one too.", "Energies are from the Fermi level, and states are counted down to −12 eV, or −17 for Zr 4d and Al 3p. A shell may have gaps between its marks, so its centre is a mean and needn't be a level. Weight in a distant band can pull a mark far out, and the centre too.", "Densities of states are of both spins, and are converged to about 5%, except beside narrow peaks and in dips. Those at the Fermi level are averaged over about 0.1 eV, so beside a steep edge they take in its tail.", "The rest of the states lies in shells that aren't named, such as most elements' outer s, or in no orbital, as between the atoms. Most metals' empty p shells aren't projected on, so their neighbours' counts and shares take in part of that weight."], "values": {"filled_shells": {"Zr 4d": {"electrons_per_atom": 2.9, "centre_eV": -2.13, "lower_mark_eV": -5.0, "upper_mark_eV": -0.3}, "Pd 4d": {"electrons_per_atom": 9.2, "centre_eV": -4.11, "lower_mark_eV": -5.1, "upper_mark_eV": -2.7}, "Al 3p": {"electrons_per_atom": 2.4, "centre_eV": -3.4, "lower_mark_eV": -6.5, "upper_mark_eV": -0.6}}, "states_at_the_fermi_level_per_eV_per_atom": 0.69, "mean_states_per_eV_per_atom_in_ranges_from_the_fermi_level": {"−1.5 to 0 eV": 0.64, "−0.3 to 0 eV": 0.59, "0 to 0.3 eV": 0.51, "0 to 1.5 eV": 0.66}, "shares_at_the_fermi_level_percent": {"Zr 4d": 58, "Al 3p": 16, "Pd 4d": 13, "the rest": 14}, "states_at_the_fermi_level_per_eV_per_atom_of_its_element": {"Zr 4d": 1.07, "Pd 4d": 0.23, "Al 3p": 0.43}}, "structure": {"cell": {"a": 7.896, "c": 5.295}, "sites": [["Zr", "6g", 0.2536, 0, 0.25], ["Pd", "6g", 0.5973, 0, 0.25], ["Al", "4d", "1/3", "2/3", 0]], "relaxed_in": "r²SCAN", "starting_structure": "a calculated one from the Alexandria database"}, "ground_state": {"method": "r²SCAN", "program": "our DFT code", "energy_above_hull_meV_per_atom": 30, "magnetic_order": "none"}, "notes_on_the_results": {"notes": ["Within 1.5 eV of the Fermi level the density of states, per eV and atom and averaged over about 0.1 eV, is highest (1.36) at +0.70 eV. It stays above half of that from +0.53 to +1.03 eV. Within 1.5 eV of the Fermi level it is lowest (0.26) at +0.40 eV."]}, "run_times": {"this_property": ["Our DFT code, r²SCAN single point with density of states (16 atoms, 175 k-points, 1,300-point k-mesh for the density of states): 21 s on 16 vCPUs (AMD EPYC)."]}}